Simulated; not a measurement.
{"formula": "Pd3AuSb6Te2", "space_group": "R-3", "property": "orbital make-up of the electronic states", "method": {"name": "r²SCAN, with Löwdin's projections of the states", "program": "our DFT code", "known_error": "In our tests on 61 crystals, our DFT code and VASP agreed within 0.05 eV on a centre and 1 point on a share nine times in ten, but another choice of orbitals often changes a share by 10 to 60% of itself, and typically moves a centre by 0.1 eV, or by 0.3 for an early metal's d and 0.7 for a metal's p."}, "notes": ["Our DFT code projects the states on free atoms' orbitals, made orthogonal by Löwdin's method, and our own script averages over energy, so counts and shares are approximate.", "A shell's centre is the mean energy of the middle 80% of its filled states, over all its element's atoms, and its marks are the means around their 10% and 90% points. Its count includes its share of the bonds, so a formally empty shell has one too.", "Energies are from the Fermi level, and states are counted down to −12 eV, or −17 for Sb 5s, Sb 5p, Te 5s and Te 5p. A shell may have gaps between its marks, so its centre is a mean and needn't be a level. Weight in a distant band can pull a mark far out, and the centre too.", "Densities of states are of both spins, and are converged to about 5%, except beside narrow peaks and in dips. Those at the Fermi level are averaged over about 0.1 eV, so beside a steep edge they take in its tail.", "The rest of the states lies in shells that aren't named, such as most elements' outer s, or in no orbital, as between the atoms. Most metals' empty p shells aren't projected on, so their neighbours' counts and shares take in part of that weight.", "These states are calculated without spin–orbit coupling, which would split Au 5d, Sb 5p and Te 5p."], "structure": {"cell": {"a": 9.352, "c": 11.415}, "sites": [["Pd", "9d", 0.5, 0, 0.5], ["Au", "3b", 0, 0, 0.5], ["Sb", "18f", 0.0004, 0.2543, 0.627], ["Te", "6c", 0, 0, 0.1323]], "relaxed_in": "r²SCAN", "starting_structure": "a calculated one, made by putting other elements into a structure from the Materials Project or the Crystallography Open Database and relaxing it with the learned potential PET-OMat"}, "values": {"filled_shells": {"Pd 4d": {"electrons_per_atom": 9.2, "centre_eV": -3.82, "lower_mark_eV": -5.4, "upper_mark_eV": -2.4}, "Au 5d": {"electrons_per_atom": 9.5, "centre_eV": -5.45, "lower_mark_eV": -6.5, "upper_mark_eV": -4.1}, "Sb 5s": {"electrons_per_atom": 1.8, "centre_eV": -9.34, "lower_mark_eV": -11.3, "upper_mark_eV": -3.6}, "Sb 5p": {"electrons_per_atom": 3.3, "centre_eV": -3.18, "lower_mark_eV": -6.9, "upper_mark_eV": -0.8}, "Te 5s": {"electrons_per_atom": 1.9, "centre_eV": -11.99, "lower_mark_eV": -13.2, "upper_mark_eV": -6.2}, "Te 5p": {"electrons_per_atom": 4.0, "centre_eV": -3.88, "lower_mark_eV": -6.2, "upper_mark_eV": -1.0}}, "states_at_the_fermi_level_per_eV_per_atom": 0.46, "mean_states_per_eV_per_atom_in_ranges_from_the_fermi_level": {"−1.5 to 0 eV": 0.46, "−0.3 to 0 eV": 0.46, "0 to 0.3 eV": 0.45, "0 to 1.5 eV": 0.46}, "shares_at_the_fermi_level_percent": {"Sb 5p": 42, "Te 5p": 24, "Pd 4d": 17, "Sb 5s": 8, "Au 5d": 3, "Te 5s": 2, "the rest": 5}, "states_at_the_fermi_level_per_eV_per_atom_of_its_element": {"Pd 4d": 0.32, "Au 5d": 0.14, "Sb 5s": 0.07, "Sb 5p": 0.39, "Te 5s": 0.054, "Te 5p": 0.66}}, "ground_state": {"method": "r²SCAN", "program": "our DFT code", "energy_above_hull_meV_per_atom": 46, "magnetic_order": "none"}, "notes_on_the_results": {"notes": ["Within 1.5 eV of the Fermi level the density of states, per eV and atom and averaged over about 0.1 eV, is highest (0.62) at −1.20 eV. Within 1.5 eV of the Fermi level it is lowest (0.32) at −0.45 eV."]}, "run_times": {"this_property": ["Our DFT code, r²SCAN single point with density of states (12 atoms, 6×6×6 k-mesh, 10×10×10 k-mesh for the density of states): 40 s on 16 vCPUs (AMD EPYC)."]}}